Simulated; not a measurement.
{"material": "Pm-3m HoHg(110) on Cmcm NiB(111)", "family": "joints between two conductors", "design": {"substrate": "NiB", "film": "HoHg", "fit": 1}, "method": "One abrupt interface between two stoichiometric slabs in vacuum, at 0 K, with the film strained to the substrate. Indices are on the axes of each space group's standard setting. Each crystal was relaxed beforehand in r²SCAN+rVV10 in VASP. The learned potential PET-MAD ranked its faces and endings, and with D3 chose the arrangement, and but for magnetic metals and some other magnets set the film's thinning and inner displacements and each slab's far face, which DFT holds as they are. r²SCAN+rVV10 in our DFT code (PAW, 480 eV, dipole correction) relaxed up to 6 Å on each side of the interface, and the same atoms of each slab alone, for up to three pairs of endings. The values are those of the pair with the highest work of separation less the cost of its two cuts, which is the potential's less what the bare slabs gain in DFT.", "check_against_measurements": {"summary": "The works were compared with published values for 30 pairs. The 6 pairs of solid elements, whose values rest on estimated surface energies, were 0.27 J/m² off (root mean square), but the 24 of a metal on a carbide, nitride or boride, mostly measured as liquid drops and then raised by 28% (the median by which the solid metals' calculated surface energies exceed their liquids' measured surface tensions), were 1.3 J/m² too high on average, and their differences hardly beat predicting none (1.15 against 1.26 J/m²). The work functions of 41 faces, nearly all of elements, were 0.31 eV off, and 0.11 eV too low on average. Works between other compounds, and the distance, are unchecked. About a fifth of the library was added after this comparison: most of its magnets, ordered alloys and semimetals, every crystal of over 24 atoms, and those with Pr, Nd or a noble gas.", "properties": {"work of separation": {"bar": "missed, with an error in a change of 1.18 J/m², against a bar of 0.45 and 1.44 for predicting no change", "least_change_taken_as_resolved": "1.45 J/m²"}, "contact potential": {"bar": "missed, with an error in a change of 0.41 eV, against a bar of 0.30 and 0.82 for predicting no change", "least_change_taken_as_resolved": "0.45 eV"}}}, "known_limit": "Where our DFT code holds a lanthanide's 4f shell in the core, it uses pslibrary's PAW files with an added f projector. That projector was set by agreement with VASP, so a repeat in VASP isn't wholly independent.", "warnings": ["The 4f electrons of Ho are held in the core, as for a trivalent atom, by pslibrary's PAW files with an added f projector that was set by agreement with VASP.", "Nothing tests how far the two crystals would react in time, or whether this interface could be grown. Other faces, endings or oxygen contents can give very different values."], "substrate": {"formula": "NiB", "space_group": "Cmcm", "lattice_lengths_A": [2.908, 7.304, 2.959], "face": "(111)", "cells_in_the_ending": 1, "outer_planes_before_relaxing": "NiB, NiB at 0.6 Å, NiB at 2.1 Å, NiB at 2.6 Å", "on_the_relaxed_bare_face": "each element's outermost atom lies at a depth of 0.0 Å for B and 0.2 Å for Ni", "bare_work_function_eV": 5.35}, "film": {"formula": "HoHg", "space_group": "Pm-3m", "lattice_lengths_A": [3.66, 3.66, 3.66], "face": "(110)", "cells_in_the_ending": 1, "outer_planes_before_relaxing": "HoHg, HoHg at 2.6 Å", "on_the_relaxed_bare_face": "each element's outermost atom lies at a depth of 0.0 Å for Ho and 0.1 Å for Hg", "note": "The lattice lengths are the unstrained crystal's, and the bare levels the strained film's.", "bare_work_function_eV": 3.76}, "fit": "4 cells of HoHg(110) on 5 of NiB(111), with [1-1-1] along [3-1-2], in 78.7 Å² and 160 atoms; the film is strained by +3.7% and +0.2% in the plane and −1.9% along its normal", "values": {"work_of_separation_J_per_m2": 3.09, "shortest_distance_across_A": 2.36, "contact_potential_eV": -1.6}, "standard_errors": {}, "definitions": {"work_of_separation_J_per_m2": "The energy to part the interface into two relaxed slabs, with the film still strained.", "shortest_distance_across_A": "The shortest distance between an atom of the substrate and one of the film.", "contact_potential_eV": "The film's work function less the substrate's, on the bare faces that join."}, "search": ["the learned potential PET-MAD, with D3's dispersion, relaxed 32 placings, and has a work of separation of 3.10 J/m² for this one", "NiB ends, before relaxing and in one cell of its face, in NiB, NiB at 0.6 Å, NiB at 2.1 Å, NiB at 2.6 Å", "HoHg ends, before relaxing and in one cell of its face, in HoHg, HoHg at 2.6 Å", "the potential has no spin, and was given Y in place of Ho"], "other_endings": [], "bonding": "shortest distance across 2.36 Å (Hg–B, the film's atom first); contacts within 1.17 times their covalent radii and 0.7 Å of both atoms' shortest: Hg–B 2.5 per nm² at 2.36–2.39 Å, Ho–B 12.7 per nm² at 2.57–3.05 Å, Ho–Ni 14.0 per nm² at 2.61–3.25 Å, Hg–Ni 5.1 per nm² at 2.63–2.87 Å", "structure": {"cell_A": [[5.006, 4.007, 0.0], [-9.641, 8.014, 0.0], [0.0, 0.0, 38.4]], "symbols": "B Ni Ni B B Ni Ni B B Ni Ni B B Ni Ni B B Ni Ni B B Ni Ni B B Ni Ni B B Ni Ni B B Ni Ni B B Ni Ni B B Ni Ni B B Ni Ni B B Ni Ni B B Ni Ni B B Ni Ni B B Ni Ni B B Ni Ni B B Ni Ni B B Ni Ni B B Ni Ni B B Ni Ni B B Ni Ni B B Ni Ni B B Ni Ni B B Ni Ni B B Ni Ni B B Ni Ni B B Ni Ni B B Ni Ni B B Ni Ni B Ho Hg Ho Hg Ho Hg Ho Hg Ho Hg Ho Hg Ho Hg Ho Hg Ho Hg Ho Hg Ho Hg Ho Hg Ho Hg Ho Hg Ho Hg Ho Hg Ho Hg Ho Hg Ho Hg Ho Hg", "substrate_atoms": 120, "positions_from_the_learned_potential_A": [[-4.97, 9.63, 7.67], [-5.98, 7.69, 7.85], [-2.95, 10.1, 8.16], [-4.0, 8.26, 8.12], [-8.84, 7.43, 9.55], [-4.91, 9.55, 9.79], [-6.89, 7.94, 10.19], [-2.92, 10.08, 10.3], [-3.85, 9.24, 11.59], [-8.85, 7.37, 11.72], [-6.86, 5.74, 12.15], [-6.86, 7.89, 12.31], [-7.79, 7.04, 13.58], [-3.85, 9.19, 13.73], [-4.72, 11.57, 14.15], [-6.85, 5.7, 14.28], [-2.79, 8.86, 15.52], [-7.76, 6.98, 15.71], [-4.72, 9.4, 16.11], [-4.71, 11.5, 16.32], [-6.71, 6.69, 17.72], [-2.74, 8.89, 17.61], [-8.62, 7.29, 18.08], [-4.6, 9.31, 18.37], [-2.12, 5.63, 7.67], [-3.12, 3.68, 7.85], [-0.09, 6.1, 8.16], [-1.14, 4.25, 8.12], [-0.98, 7.43, 9.55], [-2.05, 5.54, 9.79], [-4.03, 3.93, 10.19], [-0.06, 6.08, 10.3], [-1.0, 5.23, 11.59], [-0.99, 7.37, 11.72], [1.0, 5.74, 12.15], [-4.01, 3.88, 12.31], [0.07, 7.04, 13.58], [-1.0, 5.18, 13.73], [-1.87, 7.56, 14.13], [1.0, 5.69, 14.3], [0.07, 4.85, 15.6], [0.1, 6.99, 15.68], [-1.87, 5.37, 16.15], [-1.88, 7.51, 16.26], [1.18, 6.65, 17.66], [0.12, 4.83, 17.78], [-0.8, 7.26, 18.0], [-1.8, 5.39, 18.32], [-6.05, 5.63, 7.67], [-2.05, 7.69, 7.85], [-4.02, 6.1, 8.16], [-5.07, 4.25, 8.12], [-4.91, 7.43, 9.55], [-5.98, 5.54, 9.79], [-2.96, 7.94, 10.19], [-3.99, 6.08, 10.3], [-4.93, 5.23, 11.59], [-4.92, 7.37, 11.72], [-2.93, 5.74, 12.15], [-2.93, 7.89, 12.31], [-3.86, 7.04, 13.58], [-4.93, 5.18, 13.73], [-5.79, 7.55, 14.13], [-2.93, 5.69, 14.3], [-3.86, 4.85, 15.59], [-3.84, 6.99, 15.7], [-5.78, 5.38, 16.12], [-5.79, 7.5, 16.28], [-2.79, 6.69, 17.65], [-3.82, 4.84, 17.76], [-4.75, 7.24, 18.07], [-5.78, 5.29, 18.31], [0.74, 1.62, 7.67], [-4.9, 11.7, 7.85], [-6.88, 10.1, 8.16], [-7.93, 8.26, 8.12], [1.87, 3.42, 9.55], [0.8, 1.53, 9.79], [3.83, 3.93, 10.19], [-6.85, 10.08, 10.3], [-7.78, 9.24, 11.59], [1.87, 3.36, 11.72], [-5.79, 9.75, 12.15], [3.86, 3.88, 12.31], [2.93, 3.04, 13.58], [-7.78, 9.19, 13.73], [0.99, 3.56, 14.16], [-5.78, 9.71, 14.28], [-6.71, 8.85, 15.5], [2.96, 2.99, 15.7], [0.98, 1.38, 16.1], [0.99, 3.51, 16.35], [-5.6, 10.66, 17.81], [-6.66, 8.86, 17.53], [2.09, 3.21, 18.07], [1.11, 1.31, 18.24], [1.81, 5.63, 7.67], [0.81, 3.68, 7.85], [-1.17, 2.09, 8.16], [2.79, 4.25, 8.12], [-2.06, 3.42, 9.55], [1.88, 5.54, 9.79], [-0.1, 3.93, 10.19], [-1.14, 2.07, 10.3], [2.93, 5.23, 11.59], [-2.06, 3.36, 11.72], [-0.08, 1.73, 12.15], [-0.07, 3.88, 12.31], [-1.0, 3.04, 13.58], [2.93, 5.18, 13.73], [-2.94, 3.56, 14.15], [-0.08, 1.69, 14.29], [4.0, 4.84, 15.55], [-0.98, 2.98, 15.72], [2.05, 5.37, 16.14], [-2.94, 3.5, 16.32], [0.08, 2.66, 17.71], [4.02, 4.81, 17.62], [-1.86, 3.27, 18.09], [2.18, 5.33, 18.36], [0.88, 6.77, 30.72], [-5.28, 5.77, 30.73], [-3.45, 5.27, 28.15], [-0.95, 7.28, 28.17], [0.88, 6.77, 25.56], [-5.28, 5.77, 25.56], [-3.41, 5.29, 23.0], [-0.92, 7.29, 22.94], [0.9, 6.83, 20.22], [-5.23, 5.85, 20.57], [-2.78, 7.77, 30.72], [-3.94, 10.78, 30.73], [-7.11, 6.27, 28.15], [-4.62, 8.28, 28.17], [-2.78, 7.78, 25.56], [-3.94, 10.78, 25.56], [-7.07, 6.26, 23.0], [-4.59, 8.29, 22.92], [-2.77, 7.76, 20.15], [-3.98, 10.68, 20.65], [-6.45, 8.78, 30.72], [2.04, 3.77, 30.73], [3.88, 3.26, 28.15], [1.36, 1.26, 28.17], [-6.44, 8.78, 25.56], [2.04, 3.77, 25.56], [3.85, 3.24, 23.03], [1.35, 1.24, 22.97], [-6.56, 8.78, 20.19], [2.03, 3.87, 20.63], [-0.47, 1.76, 30.72], [-1.62, 4.77, 30.73], [0.22, 4.27, 28.15], [-2.3, 2.27, 28.17], [-0.46, 1.77, 25.56], [-1.62, 4.77, 25.56], [0.2, 4.25, 23.03], [-2.3, 2.25, 22.95], [-0.47, 1.76, 20.22], [-1.56, 4.71, 20.57]], "relaxed_positions_A": [[-4.97, 9.63, 7.67], [-5.98, 7.69, 7.85], [-2.95, 10.1, 8.16], [-4.0, 8.26, 8.12], [-8.84, 7.43, 9.55], [-4.91, 9.55, 9.79], [-6.89, 7.94, 10.19], [-2.92, 10.08, 10.3], [-3.85, 9.24, 11.59], [-8.85, 7.37, 11.72], [-6.86, 5.74, 12.15], [-6.86, 7.89, 12.31], [-7.79, 7.04, 13.58], [-3.85, 9.19, 13.73], [-4.72, 11.57, 14.15], [-6.85, 5.7, 14.29], [-2.78, 8.86, 15.54], [-7.77, 6.99, 15.72], [-4.72, 9.39, 16.12], [-4.73, 11.51, 16.34], [-6.7, 6.7, 17.72], [-2.76, 8.9, 17.65], [-8.62, 7.31, 18.09], [-4.62, 9.33, 18.38], [-2.12, 5.63, 7.67], [-3.12, 3.68, 7.85], [-0.09, 6.1, 8.16], [-1.14, 4.25, 8.12], [-0.98, 7.43, 9.55], [-2.05, 5.54, 9.79], [-4.03, 3.93, 10.19], [-0.06, 6.08, 10.3], [-1.0, 5.23, 11.59], [-0.99, 7.37, 11.72], [1.0, 5.74, 12.15], [-4.01, 3.88, 12.31], [0.07, 7.04, 13.58], [-1.0, 5.18, 13.73], [-1.86, 7.56, 14.13], [1.0, 5.7, 14.31], [0.07, 4.85, 15.61], [0.09, 7.0, 15.69], [-1.86, 5.37, 16.17], [-1.88, 7.52, 16.28], [1.19, 6.68, 17.69], [0.11, 4.85, 17.79], [-0.77, 7.27, 18.02], [-1.81, 5.43, 18.35], [-6.05, 5.63, 7.67], [-2.05, 7.69, 7.85], [-4.02, 6.1, 8.16], [-5.07, 4.25, 8.12], [-4.91, 7.43, 9.55], [-5.98, 5.54, 9.79], [-2.96, 7.94, 10.19], [-3.99, 6.08, 10.3], [-4.93, 5.23, 11.59], [-4.92, 7.37, 11.72], [-2.93, 5.74, 12.15], [-2.93, 7.89, 12.31], [-3.86, 7.04, 13.58], [-4.93, 5.18, 13.73], [-5.79, 7.56, 14.13], [-2.93, 5.7, 14.31], [-3.85, 4.86, 15.6], [-3.85, 6.99, 15.72], [-5.78, 5.38, 16.14], [-5.79, 7.5, 16.3], [-2.78, 6.72, 17.66], [-3.83, 4.86, 17.8], [-4.73, 7.26, 18.11], [-5.8, 5.29, 18.34], [0.74, 1.62, 7.67], [-4.9, 11.7, 7.85], [-6.88, 10.1, 8.16], [-7.93, 8.26, 8.12], [1.87, 3.42, 9.55], [0.8, 1.53, 9.79], [3.83, 3.93, 10.19], [-6.85, 10.08, 10.3], [-7.78, 9.24, 11.59], [1.87, 3.36, 11.72], [-5.79, 9.75, 12.15], [3.86, 3.88, 12.31], [2.93, 3.04, 13.58], [-7.78, 9.19, 13.73], [0.99, 3.56, 14.17], [-5.78, 9.71, 14.29], [-6.71, 8.85, 15.53], [2.94, 2.99, 15.72], [0.99, 1.38, 16.11], [0.98, 3.51, 16.37], [-5.59, 10.68, 17.76], [-6.67, 8.86, 17.6], [2.1, 3.22, 18.08], [1.1, 1.33, 18.24], [1.81, 5.63, 7.67], [0.81, 3.68, 7.85], [-1.17, 2.09, 8.16], [2.79, 4.25, 8.12], [-2.06, 3.42, 9.55], [1.88, 5.54, 9.79], [-0.1, 3.93, 10.19], [-1.14, 2.07, 10.3], [2.93, 5.23, 11.59], [-2.06, 3.36, 11.72], [-0.08, 1.73, 12.15], [-0.07, 3.88, 12.31], [-1.0, 3.04, 13.58], [2.93, 5.18, 13.73], [-2.94, 3.55, 14.16], [-0.08, 1.7, 14.3], [4.01, 4.85, 15.56], [-1.0, 2.99, 15.73], [2.06, 5.38, 16.15], [-2.95, 3.51, 16.36], [0.09, 2.68, 17.72], [4.01, 4.83, 17.66], [-1.84, 3.28, 18.13], [2.17, 5.35, 18.39], [0.88, 6.79, 30.61], [-5.28, 5.78, 30.62], [-3.45, 5.28, 28.04], [-0.95, 7.29, 28.06], [0.88, 6.79, 25.45], [-5.28, 5.79, 25.45], [-3.39, 5.31, 22.94], [-0.92, 7.31, 22.9], [0.88, 6.85, 20.23], [-5.22, 5.89, 20.59], [-2.78, 7.79, 30.61], [-3.94, 10.79, 30.62], [-7.11, 6.28, 28.04], [-4.62, 8.29, 28.06], [-2.78, 7.79, 25.45], [-3.94, 10.8, 25.45], [-7.08, 6.27, 22.95], [-4.59, 8.3, 22.87], [-2.75, 7.79, 20.14], [-3.97, 10.71, 20.65], [-6.45, 8.79, 30.61], [2.04, 3.78, 30.62], [3.88, 3.28, 28.04], [1.36, 1.28, 28.06], [-6.44, 8.79, 25.45], [2.04, 3.78, 25.45], [3.84, 3.26, 22.98], [1.33, 1.25, 22.91], [-6.55, 8.8, 20.21], [2.03, 3.89, 20.62], [-0.47, 1.78, 30.61], [-1.62, 4.78, 30.62], [0.22, 4.28, 28.04], [-2.3, 2.28, 28.06], [-0.46, 1.78, 25.45], [-1.62, 4.79, 25.45], [0.2, 4.27, 22.98], [-2.31, 2.27, 22.89], [-0.5, 1.76, 20.22], [-1.57, 4.68, 20.57]], "largest_force_eV_per_A": 0.02}, "run_times": ["structure search with the learned potential PET-MAD and D3 (160 atoms): 154 s on 16 vCPUs (Intel Xeon).", "r²SCAN+rVV10 relaxation of a slab in our DFT code, 3 runs (40 to 160 atoms): 182 to 709 s each on 16 vCPUs (AMD EPYC, Intel Xeon).", "r²SCAN+rVV10 single point of a slab in our DFT code (160 atoms): 535 s on 60 vCPUs (AMD EPYC).", "r²SCAN+rVV10 single point of a slab in our DFT code, 2 runs (40 to 120 atoms): 83 to 217 s each on 16 vCPUs (AMD EPYC, Intel Xeon)."]}